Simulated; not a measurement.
{"formula": "AgMnCl4", "space_group": "C2/c", "property": "refractive index and optical absorption", "method": {"name": "r²SCAN+U+rVV10 by independent particles, moved to HSE06's gap, without excitons, local fields, phonons or spin–orbit coupling", "program": "dft", "known_error": "We have no test on magnets, and in our tests on 54 other crystals with direct gaps over 1.2 eV, it missed the refractive index measured below the gap by 3% on average."}, "notes": ["HSE06 can hold up moments and open a false gap in a compound that is really a metal, as many with one d electron or a mixed valence are.", "The onsets share the error of HSE06's gap. In our tests on 44 magnetic insulators of 3d metals, HSE06 missed the measured gap, mostly an edge of absorption, by 0.7 eV on average, and was usually too wide.", "The remaining notes are on the crystal's structure and ground state.", "In our tests on five chlorides and bromides, the gap in r²SCAN with a U was up to 1.5 eV too narrow.", "r²SCAN+U+rVV10 can choose the wrong magnetic order, or give one to a crystal that really has none."], "caution": "Some of these results are doubtful; see the notes after them.", "structure": {"cell": {"a": 15.258, "b": 3.704, "c": 11.588, "beta": 123.05}, "sites": [["Ag", "4e", 0, 0.2098, 0.25], ["Mn", "4c", 0.25, 0.25, 0], ["Cl", "8f", 0.0841, 0.2524, 0.9596], ["Cl", "8f", 0.1987, 0.3249, 0.3278]], "relaxed_in": "r²SCAN+U+rVV10 (U = 1.7 eV on Mn)", "starting_structure": "a calculated one from the Alexandria database"}, "values": {"refractive_index_at_long_wavelengths": 2.32, "electronic_permittivity": 5.37, "refractive_index_at_589_nm": 1.21, "refractive_index_at_589_nm_by_polarisation": {"at 10° from c": 0.84, "at 23° from a": 1.24, "along b": 1.47}, "birefringence_at_long_wavelengths": 0.338, "birefringence_at_589_nm": 0.626, "abbe_number": null, "onset_of_direct_absorption_at_1_per_μm_eV": 1.44, "onset_above_band_gap_eV": 0.15, "onset_of_direct_absorption_at_10_per_μm_eV": 1.52, "direct_absorption_at_589_nm_per_μm": 1.7, "efficiency_of_an_ideal_solar_cell_0.5_μm_thick_by_direct_absorption_percent": 23.2}, "ground_state": {"method": "r²SCAN+U+rVV10", "program": "dft", "energy_above_hull_meV_per_atom": 38, "magnetic_order": "antiferromagnetic"}, "notes_on_the_results": {"notes": ["Every transition is moved up by 1.04 eV, which makes the least direct gap 1.40 eV, as in HSE06. The band gap in HSE06 is 1.29 eV, and without phonons nothing is absorbed between the two.", "The transition across r²SCAN+U+rVV10's least direct gap is forbidden or nearly so: its Kane energy 2|p|²/m is under 0.01 eV. No transition at that point up to 3.0 eV higher has a mean Kane energy of 1 eV.", "The polarisations' onsets lie close together: their spread, from where one reaches 1 per μm to where all do, is 0.03 eV.", "Up to 8 eV, the mean ε₂, smoothed by 0.1 eV, has 5 peaks, of which the lowest in energy and the most prominent are 6.9 at 1.7 eV, 3.1 at 2.8 eV, 2.2 at 3.7 eV and 1.9 at 5.5 eV.", "Light of 589 nm lies above the direct gap, so the index there is the real part of a complex one, which we haven't tested and which can change fast with the wavelength. The mean index rises by 0.3479 from 656 to 486 nm, for an Abbe number of 0.7, which doesn't count, since the crystal absorbs at or near those wavelengths.", "Sunlight (AM1.5G) offers 36.0 mA/cm² above the band gap of 1.29 eV, of which a film 500 nm thick on a mirror, with no reflection at its front, absorbs 25.5 by direct transitions. With only the radiative loss of a perfect absorber with that gap, a film's efficiency would be 23.2%. That is as uncertain as the absorption near the edge.", "The shift exceeds the gap that it corrects, so the strength of the absorption near the edge is uncertain. Where that absorption is strong, the index is uncertain too, even at long wavelengths. In a magnet one shift for all transitions is crude, and those within an ion's own shell, which colour many such crystals, are missing. Its magnetic order, with its orbitals, has less symmetry than the given structure, and so adds to any difference between polarisations. Domains, or warmth, would average that part out. Local fields would lower the index and the absorption most for light polarised perpendicular to its layers. In our tests on four layered semiconductors, that index less the one within the layers was 0.2 to 0.6 too high, so a large birefringence may be half the real one, and a small one many times too small or of the wrong sign."]}, "run_times": {"this_property": ["HSE06 single point with band energies (24 atoms, 18 k-points, bands at 8 k-points, spin-polarised): 61 s on 32 vCPUs (AMD EPYC).", "r²SCAN+U+rVV10 single point with independent-particle optics (24 atoms, 216 k-points, 246 bands, k·p interpolation between the k-points, spin-polarised): 5.6 min on 16 vCPUs (AMD EPYC).", "r²SCAN+U+rVV10 single point with independent-particle optics (24 atoms, 216 k-points, 1 k-point for the optics, 50 empty bands, spin-polarised): 3.1 min on 16 vCPUs (AMD EPYC).", "Together these used 2.9 vCPU-hours."]}}